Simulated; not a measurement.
{"fragment": "SiH4", "formula": "SiH4", "face": "TaSi₂(10-12)", "about": "Part of a network of reactions for the thermal atomic layer deposition of TaSi2 on itself. The slab was cut from the crystal at rev-vdW-DF2's lattice (a = 4.800, c = 6.586 Å), and is 7.6 Å thick, with its lowest 52% of atoms held and Si outermost. In rev-vdW-DF2 it had the lowest surface energy of 24 endings of 6 low-index faces that aren't polar, each in its smallest cell, at chemical potentials midway between those of the film's equilibria with its two neighbouring solids. In rev-vdW-DF2's tests of this slab with Cl, CO and an adatom, a finer k-mesh than the energies' moved an energy of adsorption by up to 0.009 eV (0.6%), a wider cell (where the site was the same) by 0.01 eV (0.7%), and more held layers by 0.06 eV (3.8%), where the percentages are of those energies' mean size.", "method": "Plane-wave PAW DFT. rev-vdW-DF2 made the structures and vibrations, from starts that learned potentials proposed, and r²SCAN+rVV10, optB88-vdW and RPBE are single points on those structures. optB88-vdW is close kin to rev-vdW-DF2, so their agreement shows little, and RPBE has no dispersion, so it binds large fragments too weakly. A star marks what is adsorbed. Each fragment is alone in its cell on a clean face, where a film that grows is crowded and rough. Energies are electronic, with no zero-point energy unless they say so. The slab is Ta27Si60, with its lowest 45 atoms held, in a cell of 1.53 nm² by 22.5 Å, with a dipole correction. Its k-mesh is 2×2 shifted for structures and 3×3 shifted for energies, which are extrapolated from a Gaussian smearing of 0.2 eV. Each energy had a search for lower electronic states. rev-vdW-DF2's also tested for a magnet, and the other methods have spin only where it found one. Free molecules and solids were relaxed in rev-vdW-DF2 too, in cells and meshes of their own, and each method has one cutoff for them and the slab. Atoms count as bonded within 1.22 times the sum of their covalent radii plus 0.1 Å, and hollows of different stacking aren't told apart. Wavenumbers are with the slab held still, so by the reduced mass the stretch of a bond to one of its atoms is too low, by up to about half where that atom is much the lighter.", "search": "The learned potential PET-MAD relaxed 32 starts, which were made by bringing the free molecule down onto the face, and as that could put its centre on the slab, 24 more that were docked. It then tried 16 changes to the lowest. Another learned potential relaxed 96 more starts. DFT relaxed 4 of the proposed structures. Its state came from none of those searches' starts, but from a second search or a saddle's descent.", "known_errors": ["Against 9 binding energies of H, O and small molecules on Ru, Rh and Ir, derived from measurements, the mean absolute error was 0.33 eV (29% of the mean size) in rev-vdW-DF2, 0.49 (43%) in r²SCAN+rVV10, 0.33 (29%) in optB88-vdW and 0.29 (25%) in RPBE. In rev-vdW-DF2, all of them were too strong. RPBE's error is mostly that of NH₃ and two alkanes, which it binds too weakly or not at all. In rev-vdW-DF2, 7 differences between them of over 0.2 eV (0.61 on average) were 25% off, and 100% had the right sign. So rev-vdW-DF2 missed our pass mark (0.2 eV and 25%, with differences under 50% off and 85% right in sign). Trends between faces are barely tested. No measured case had a halogen, a precursor or a large ligand, or was on Mo or a compound.", "A random 75 early fragments were searched again, about three times as hard and from another seed. In rev-vdW-DF2 that found a state over 0.1 eV lower (3% of a mean formation energy) in 6 of them, by at most 0.8 eV. The larger ones among them had had about 50 to 65 starts on PET-MAD, where later ones have 112."], "first_starts_that_became_something_else_on_PET-MAD": {"SiH3* + H*": 1}, "adsorption_energy_eV": {"reaction": "SiH4(g) → SiH4*", "rev-vdW-DF2": -0.81, "r²SCAN+rVV10": -0.91, "optB88-vdW": -0.65, "RPBE": -0.19, "range": "0.72 eV, 112% of their mean size (0.26 eV without RPBE)", "signs": "agree"}, "desorption": {"about": "Whole, by detailed balance with an ideal gas, assuming that every collision sticks with no barrier, on 15 sites a nm². It may react sooner. The adsorbate's atoms vibrate harmonically on a rigid slab, with imaginary modes and those under 50 cm⁻¹ raised to that, which understates the entropy of what is loosely bound.", "°C": [200, 300, 400], "rev-vdW-DF2_zero_point_change_on_adsorbing_eV": 0.02, "free_energy_of_adsorption_at_10_Pa_eV": {"rev-vdW-DF2": [0.35, 0.59, 0.83], "r²SCAN+rVV10": [0.25, 0.5, 0.74], "optB88-vdW": [0.51, 0.76, 1.0]}, "log10_rate_constant_per_s": {"rev-vdW-DF2": [7.9, 9.3, 10.3], "r²SCAN+rVV10": [6.9, 8.5, 9.6], "optB88-vdW": [9.6, 10.8, 11.5], "range": [2.7, 2.3, 1.9]}, "unbound_at_this_structure_or_too_weakly_bound_for_a_rate_in": ["RPBE"]}, "in_rev-vdW-DF2": {"bonded": "Si to 1 Si and 2 Ta; H to 1 Ta (×2)", "bonds_to_the_slab_Å": {"Si1–Si(s)": [2.69], "Si1–Ta(s)": [2.71, 2.74], "H3–Ta(s)": [1.89], "H5–Ta(s)": [1.91]}, "own_bonds_Å": {"Si1–H2": 1.5, "Si1–H3": 1.72, "Si1–H4": 1.5, "Si1–H5": 1.69}, "bader_charge_e": -0.52, "bader_charges_e": {"Si1": 1.89, "H2": -0.63, "H3": -0.55, "H4": -0.65, "H5": -0.58}, "work_function_eV": {"clean": 4.94, "with_it": 4.82}, "d_band_centre_of_the_bonded_atoms_when_clean_eV": 0.62, "largest_move_of_a_slab_atom_Å": 0.15, "wavenumbers_cm-1": "153 158 269 448 470 570 689 704 886 1024 1212 1422 1486 2067 2087", "poses_and_their_eV_above_it_on_the_structures_mesh": [["Si to 1 Si and 2 Ta; H to 1 Ta (×2)", 0.0], ["Si to 1 Si and 2 Ta; H to 1 Ta (×2)", 0.33]], "structure_Å": "Si1 0.00 0.00 1.30; H2 0.85 0.66 2.35; H3 -0.65 1.50 0.75; H4 -1.22 -0.55 1.99; H5 1.01 -1.35 1.23; Ta(s) -0.28 1.26 -1.08; Ta(s) 1.07 -1.59 -0.67; Si(s) 2.17 0.86 -0.03"}, "doubts": ["Some of these results are doubtful; see the notes after them."], "notes_on_the_results": {"doubts": ["In DFT 2 of its 4 starts didn't stay whole, and the lowest of those became SiH3* + H*, so this minimum may be a high and short-lived one, whose energy is no guide to how strongly the face binds it."]}, "run_times": ["a search for a fragment's poses with the learned potential PET-MAD (92 atoms): 251 s on 16 vCPUs (AMD EPYC).", "relaxations with a learned potential, and not DFT (92 atoms): 15 s on one shared H100.", "rev-vdW-DF2 relaxation of a slab, 5 runs (87 to 92 atoms): 36 to 127 s each on 16 vCPUs (AMD EPYC).", "rev-vdW-DF2 single point on a slab, with a search for lower electronic states, 3 runs (87 to 92 atoms): 24 to 279 s each on 16 vCPUs (AMD EPYC).", "r²SCAN+rVV10 single point on a slab, with a search for lower electronic states, 2 runs (87 to 92 atoms): 109 to 154 s each on 16 vCPUs (AMD EPYC).", "optB88-vdW single point on a slab, with a search for lower electronic states, 2 runs (87 to 92 atoms): 45 to 51 s each on 16 vCPUs (AMD EPYC).", "RPBE single point on a slab, with a search for lower electronic states, 2 runs (87 to 92 atoms): 39 to 41 s each on 16 vCPUs (AMD EPYC).", "rev-vdW-DF2 force constants of an adsorbate by finite differences in the DFT code (92 atoms): 399 s on 16 vCPUs (AMD EPYC)."]}